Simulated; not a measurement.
{"formula": "C30H2F20O4Pt", "space_group": "P-1", "property": "electric field gradients and quadrupole couplings", "method": {"name": "r²SCAN+rVV10", "program": "dft", "known_error": "In our tests on 74 crystals, 83 quadrupole couplings of various elements lay typically 10% from the measured ones, and within 25% four times in five, though small ones can be far off."}, "notes": ["The gradients are for atoms at rest. Vzz is the tensor's principal value of largest size. A coupling is the size of eQVzz/h, for the isotope's tabulated quadrupole moment Q (Stone, IAEA, INDC(NDS)-0833, 2021). A site's number counts its element's sites in the structure's order.", "Spin–orbit coupling is left out, which can move the gradients at and beside Pt. In our tests it moved some heavy elements' by next to nothing, and Bi's in Bi₂Se₃ by over half.", "Our tests had no ²H. Where water or a CH₃, NH₃ or NH₄ group turns, a measured coupling is an average, and can be far smaller.", "The remaining notes are on the crystal's structure and ground state.", "With spin–orbit coupling a gap in r²SCAN+rVV10 is usually too narrow, so it needn't be nearer the real one than the gap without."], "caution": "Some of these results are doubtful; see the notes after them.", "values": {"sites": {"Pt": {"Vzz_1e21_V_per_m2": null}, "H": {"Vzz_1e21_V_per_m2": 2.91, "asymmetry": 0.15, "isotope": "2H", "quadrupole_coupling_size_MHz": 0.201, "highest_NQR_line_MHz": 0.158}, "C1": {"Vzz_1e21_V_per_m2": 3.9, "asymmetry": 0.68}, "C2": {"Vzz_1e21_V_per_m2": 4.05, "asymmetry": 0.41}, "C3": {"Vzz_1e21_V_per_m2": 2.7, "asymmetry": 0.98}, "C4": {"Vzz_1e21_V_per_m2": 0.71, "asymmetry": 0.2}, "C5": {"Vzz_1e21_V_per_m2": 3.86, "asymmetry": 0.68}, "C6": {"Vzz_1e21_V_per_m2": 2.69, "asymmetry": 0.98}, "C7": {"Vzz_1e21_V_per_m2": 4.08, "asymmetry": 0.43}, "C8": {"Vzz_1e21_V_per_m2": -0.64, "asymmetry": 0.11}, "C9": {"Vzz_1e21_V_per_m2": 3.86, "asymmetry": 0.7}, "C10": {"Vzz_1e21_V_per_m2": 3.42, "asymmetry": 0.86}, "C11": {"Vzz_1e21_V_per_m2": 4.01, "asymmetry": 0.45}, "C12": {"Vzz_1e21_V_per_m2": 3.78, "asymmetry": 0.71}, "C13": {"Vzz_1e21_V_per_m2": 0.7, "asymmetry": 0.16}, "C14": {"Vzz_1e21_V_per_m2": 3.36, "asymmetry": 0.89}, "C15": {"Vzz_1e21_V_per_m2": 4.13, "asymmetry": 0.4}, "O1": {"Vzz_1e21_V_per_m2": 10.8, "asymmetry": 0.72, "Vzz_axis": "at 17° to its shortest bond (to C)", "isotope": "17O", "quadrupole_coupling_size_MHz": 6.66, "highest_NQR_line_MHz": 1.85}, "O2": {"Vzz_1e21_V_per_m2": 10.9, "asymmetry": 0.71, "Vzz_axis": "at 17° to its shortest bond (to C)", "isotope": "17O", "quadrupole_coupling_size_MHz": 6.74, "highest_NQR_line_MHz": 1.87}, "F1": {"Vzz_1e21_V_per_m2": 28.6, "asymmetry": 0.17}, "F2": {"Vzz_1e21_V_per_m2": 29.3, "asymmetry": 0.15}, "F3": {"Vzz_1e21_V_per_m2": 29.3, "asymmetry": 0.13}, "F4": {"Vzz_1e21_V_per_m2": 28.6, "asymmetry": 0.17}, "F5": {"Vzz_1e21_V_per_m2": 28.9, "asymmetry": 0.18}, "F6": {"Vzz_1e21_V_per_m2": 29.0, "asymmetry": 0.17}, "F7": {"Vzz_1e21_V_per_m2": 29.0, "asymmetry": 0.2}, "F8": {"Vzz_1e21_V_per_m2": 29.3, "asymmetry": 0.13}, "F9": {"Vzz_1e21_V_per_m2": 29.0, "asymmetry": 0.2}, "F10": {"Vzz_1e21_V_per_m2": 29.3, "asymmetry": 0.14}}}, "structure": {"cell": {"a": 3.509, "b": 13.855, "c": 14.024, "alpha": 100.56, "beta": 91.32, "gamma": 94.36}, "sites": [["Pt", "1a", 0, 0, 0], ["H", "2i", 0.4413, 0.9141, 0.7164], ["C", "2i", 0.1247, 0.7227, 0.69], ["C", "2i", 0.1377, 0.6251, 0.6457], ["C", "2i", 0.2046, 0.8603, 0.836], ["C", "2i", 0.2338, 0.7564, 0.7877], ["C", "2i", 0.2711, 0.5582, 0.6984], ["C", "2i", 0.2862, 0.0362, 0.8187], ["C", "2i", 0.3077, 0.7325, 0.2647], ["C", "2i", 0.3193, 0.9357, 0.7863], ["C", "2i", 0.3386, 0.0852, 0.6544], ["C", "2i", 0.3558, 0.6865, 0.8396], ["C", "2i", 0.3771, 0.5888, 0.7959], ["C", "2i", 0.3741, 0.7571, 0.3644], ["C", "2i", 0.4053, 0.1068, 0.755], ["C", "2i", 0.4195, 0.7994, 0.2061], ["C", "2i", 0.4458, 0.1515, 0.5951], ["O", "2i", 0.0694, 0.8694, 0.9206], ["O", "2i", 0.159, 0.0767, 0.8997], ["F", "2i", 0.0149, 0.2169, 0.3636], ["F", "2i", 0.0135, 0.5947, 0.5542], ["F", "2i", 0.1287, 0.6458, 0.2256], ["F", "2i", 0.1505, 0.0006, 0.6114], ["F", "2i", 0.2635, 0.6945, 0.4211], ["F", "2i", 0.3004, 0.4657, 0.6553], ["F", "2i", 0.339, 0.7721, 0.1122], ["F", "2i", 0.3692, 0.1293, 0.5], ["F", "2i", 0.4725, 0.7119, 0.9316], ["F", "2i", 0.4933, 0.4749, 0.1537]], "relaxed_in": "r²SCAN+rVV10", "starting_structure": "a measured one from the Crystallography Open Database"}, "ground_state": {"method": "r²SCAN+rVV10", "program": "dft", "energy_above_hull_meV_per_atom": 344, "magnetic_order": "none"}, "notes_on_the_results": {"notes": ["In 10²¹ V/m², Vzz comes out as +11.7 (asymmetry 0.80) at Pt. That isn't given as a value, since it's what is left of large parts that cancel, on which our codes have disagreed.", "By Löwdin's projections, O1's p orbital along the axis of Vzz holds 1.41 electrons, and the two across it 1.66 each on average; O2's p orbital along the axis of Vzz holds 1.41 electrons, and the two across it 1.67 each on average. These counts move charge from anions to cations, so they compare only between sites with like neighbours, and to about 0.03 electron. In our tests such counts followed large changes of a gradient, but not always those of about 10%.", "Where the asymmetry is near 1, Vzz's sign and axis say little.", "The remaining notes are on the crystal's structure and ground state.", "Its volume ends 6% smaller than in the measured structure from which it began. The calculation leaves out thermal and zero-point expansion.", "The ground state's band edges weren't searched for again with spin–orbit coupling, so its gap with that may be too wide.", "In our tests on crystals of molecules, so narrow a gap in r²SCAN+rVV10 was typically 25 to 40% narrower than HSE06's."]}, "run_times": {"this_property": ["r²SCAN+rVV10 single point with electric field gradients (57 atoms, 72 k-points): 30 s on 16 vCPUs (AMD EPYC).", "r²SCAN+rVV10 single point (57 atoms, 72 k-points): 72 s on 16 vCPUs (Intel Xeon).", "Together these used 27 vCPU-minutes."]}}